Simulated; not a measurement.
{"formula": "SrSb5", "space_group": "C2/m", "property": "orbital make-up of the electronic states", "method": {"name": "r²SCAN+rVV10, with Löwdin's projections of the states", "program": "our DFT code", "known_error": "In our tests on 61 crystals, our DFT code and VASP agreed within 0.05 eV on a centre and 1 point on a share nine times in ten, but another choice of orbitals often changes a share by 10 to 60% of itself, and typically moves a centre by 0.1 eV, or by 0.3 for an early metal's d and 0.7 for a metal's p."}, "notes": ["Our DFT code projects the states on free atoms' orbitals, made orthogonal by Löwdin's method, and our own script averages over energy, so counts and shares are approximate.", "A shell's centre is the mean energy of the middle 80% of its filled states, over all its element's atoms, and its marks are the means around their 10% and 90% points. Its count includes its share of the bonds, so a formally empty shell has one too.", "Energies are from the Fermi level, and states are counted down to −17 eV. A shell may have gaps between its marks, so its centre is a mean and needn't be a level. Weight in a distant band can pull a mark far out, and the centre too.", "Densities of states are of both spins, and are converged to about 5%, except beside narrow peaks and in dips. Those at the Fermi level are averaged over about 0.1 eV, so beside a steep edge they take in its tail.", "The rest of the states lies in shells that aren't named, such as most elements' outer s, or in no orbital, as between the atoms. Most metals' empty p shells aren't projected on, so their neighbours' counts and shares take in part of that weight.", "The empty d shell of Sr is projected on for the shares, and not for the counts.", "The d shell of Sr is wide enough to take in part of the neighbours' states, so its weight at the Fermi level can be too high.", "These states are calculated without spin–orbit coupling, which would split Sb 5p."], "structure": {"cell": {"a": 13.54, "b": 4.43, "c": 6.599, "beta": 113.61}, "sites": [["Sr", "2a", 0, 0, 0], ["Sb", "2c", 0, 0, 0.5], ["Sb", "4i", 0.3271, 0, 0.1061], ["Sb", "4i", 0.337, 0, 0.5477]], "relaxed_in": "r²SCAN+rVV10", "starting_structure": "a calculated one from the Alexandria database"}, "values": {"filled_shells": {"Sb 5s": {"electrons_per_atom": 1.8, "centre_eV": -9.33, "lower_mark_eV": -11.8, "upper_mark_eV": -4.5}, "Sb 5p": {"electrons_per_atom": 3.4, "centre_eV": -3.1, "lower_mark_eV": -7.4, "upper_mark_eV": -0.8}}, "states_at_the_fermi_level_per_eV_per_atom": 0.37, "mean_states_per_eV_per_atom_in_ranges_from_the_fermi_level": {"−1.5 to 0 eV": 0.43, "−0.3 to 0 eV": 0.41, "0 to 0.3 eV": 0.37, "0 to 1.5 eV": 0.47}, "shares_at_the_fermi_level_percent": {"Sb 5p": 76, "Sr 4d": 10, "Sb 5s": 10, "the rest": 5}, "states_at_the_fermi_level_per_eV_per_atom_of_its_element": {"Sr 4d": 0.22, "Sb 5s": 0.043, "Sb 5p": 0.34}}, "ground_state": {"method": "r²SCAN+rVV10", "program": "our DFT code", "energy_above_hull_meV_per_atom": 101, "magnetic_order": "none"}, "notes_on_the_results": {"notes": ["Within 1.5 eV of the Fermi level the density of states, per eV and atom and averaged over about 0.1 eV, is highest (0.60) at +1.10 eV. Within 1.5 eV of the Fermi level it is lowest (0.34) at +0.05 eV."]}, "run_times": {"this_property": ["Our DFT code, r²SCAN+rVV10 single point with density of states, 2 runs (6 atoms, 486 k-points, 2,816-point k-mesh for the density of states): 30 to 69 s each on 16 vCPUs.", "Of these, the runs added for the analysis of the shells (methods run: r²SCAN+rVV10) used 8.0 vCPU-minutes.", "Of these, the runs added for the analysis of the Fermi level (methods run: r²SCAN+rVV10) used 18 vCPU-minutes.", "A calculation may also rest on runs that weren't added for it."]}}